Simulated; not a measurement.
{"formula": "LiEuAs", "space_group": "Pnma", "property": "electric field gradients and quadrupole couplings", "method": {"name": "r²SCAN", "program": "dft", "known_error": "In our tests on 74 crystals, none a known magnet or with a U, 83 quadrupole couplings lay typically 10% from the measured ones, but small ones can be far off, and in four salts with nearly degenerate d orbitals Fe's Mössbauer splittings were mostly 1.6 to 3 times too large."}, "notes": ["The gradients are for atoms at rest. Vzz is the tensor's principal value of largest size. A coupling is the size of eQVzz/h, for the isotope's tabulated quadrupole moment Q (Stone, IAEA, INDC(NDS)-0833, 2021).", "Spin–orbit coupling is left out, which can move the gradients at and beside Eu. In our tests it moved some heavy elements' by next to nothing, and Bi's in Bi₂Se₃ by over half.", "We haven't compared a gradient at Eu with measurement, so the known error doesn't cover it.", "The gradients are those of the magnetic state, whose order, uneven filling of the orbitals or slight distortion can give a site a gradient or an asymmetry that the structure's symmetry forbids. Where it makes a site's atoms differ, the largest is given. An NQR line leaves out the hyperfine field of that order, which would split it.", "The remaining notes are on the crystal's structure and ground state.", "r²SCAN can make the volume of a compound of divalent Eu 5% too small.", "r²SCAN can choose the wrong magnetic order in a metal."], "caution": "Some of these results are doubtful; see the notes after them.", "structure": {"cell": {"a": 7.44, "b": 4.443, "c": 7.951}, "sites": [["Li", "4c", 0.1569, 0.25, 0.072], ["Eu", "4c", 0.0095, 0.25, 0.7042], ["As", "4c", 0.2736, 0.25, 0.4039]], "relaxed_in": "r²SCAN", "starting_structure": "a calculated one from the Materials Project"}, "values": {"sites": {"Li": {"Vzz_1e21_V_per_m2": -0.05, "asymmetry": 0.79, "isotope": "7Li", "quadrupole_coupling_size_MHz": 0.046, "highest_NQR_line_MHz": 0.025}, "Eu": {"Vzz_1e21_V_per_m2": 6.2, "asymmetry": 0.1, "isotope": "151Eu", "quadrupole_coupling_size_MHz": 135, "highest_NQR_line_MHz": 40.5}, "As": {"Vzz_1e21_V_per_m2": 4.41, "asymmetry": 0.29, "Vzz_axis": "at 59° to its shortest bond (to Li)", "isotope": "75As", "quadrupole_coupling_size_MHz": 33.1, "highest_NQR_line_MHz": 16.8}}}, "ground_state": {"method": "r²SCAN", "program": "dft", "energy_above_hull_meV_per_atom": 0, "magnetic_order": "ferromagnetic"}, "notes_on_the_results": {"notes": ["By Löwdin's projections, As's p orbital along the axis of Vzz holds 1.40 electrons, and the two across it 1.41 each on average. These counts move charge from anions to cations, so they compare only between sites with like neighbours, and to about 0.03 electron. In our tests an imbalance of under 0.2 electron followed the gradient poorly.", "At Li and Eu, a coarser mesh of k-points may change the gradient by up to a quarter, or by 0.04 × 10²¹ V/m² where it is small.", "The remaining notes are on the crystal's structure and ground state.", "r²SCAN puts europium's filled 4f states too high, which often closes a gap, and then makes its magnetic order unreliable. In that functional the crystal's electrons nearly fill whole bands, so the real one may well be a semiconductor."]}, "run_times": {"this_property": ["r²SCAN single point with electric field gradients, 2 runs (12 atoms, spin-polarised): 47 s (350 k-points) and 79 s (672 k-points) on 16 vCPUs (AMD EPYC).", "r²SCAN single point (12 atoms, 512 k-points, spin-polarised): 81 s on 16 vCPUs (AMD EPYC).", "Together these used 55 vCPU-minutes."]}}